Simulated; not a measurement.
{"step": "AlH3Cl* → AlH2Cl* + H*", "face": "RhAl(110)", "about": "Part of a network of reactions for the thermal atomic layer deposition of RhAl on itself. The slab was cut from the crystal at rev-vdW-DF2's lattice (a = 2.990 Å), and is 6.4 Å thick, with its lowest 50% of atoms held and Al and Rh outermost. In rev-vdW-DF2 it had the lowest surface energy of 8 endings of 5 low-index faces that aren't polar, each in its smallest cell, at chemical potentials midway between those of the film's equilibria with its two neighbouring solids. In rev-vdW-DF2's tests of this slab with Cl, CO and an adatom, a finer k-mesh than the energies' moved an energy of adsorption by up to 0.04 eV (2.3%), a wider cell (where the site was the same) by 0.009 eV (0.5%), and more held layers by 0.06 eV (3.7%), where the percentages are of those energies' mean size.", "method": "Plane-wave PAW DFT in our DFT code. rev-vdW-DF2 made the structures and vibrations, from starts that learned potentials proposed, and r²SCAN+rVV10, optB88-vdW and RPBE are single points on those structures. optB88-vdW is close kin to rev-vdW-DF2, so their agreement shows little, and RPBE has no dispersion, so it binds large fragments too weakly. A star marks what is adsorbed. Each fragment is alone in its cell on a clean face, where a film that grows is crowded and rough. Energies are electronic, with no zero-point energy unless they say so. The slab is Al32Rh32, with its lowest 32 atoms held, in a cell of 1.01 nm² by 22.5 Å, with a dipole correction. Its k-mesh is 2×2 shifted for structures and 3×3 for energies, which are extrapolated from a Gaussian smearing of 0.2 eV. Each energy had a search for lower electronic states. rev-vdW-DF2's also tested for a magnet, and the other methods have spin only where it found one. Wavenumbers are with the slab held still, so by the reduced mass the stretch of a bond to one of its atoms is too low, by up to about half where that atom is much the lighter. Reactants and products are each at their lowest found, and apart, from runs that aren't among those timed here. Atoms count as bonded within 1.22 times the sum of their covalent radii plus 0.1 Å, and hollows of different stacking aren't told apart.", "search": "The learned potential PET-MAD began 18 scans and 40 guesses with the bonds half made, and refined the lowest, which it also tried at 24 other places. Another learned potential climbed from 32 copies of the lowest tops. DFT tried 3 of the lowest paths, and a lower one may exist. Moves between sites and conformers are taken to be faster than the step. One calculator jumped between all these structures, which is the likely cause of any warning on its trajectory's energy.", "known_errors": ["Against 15 barriers of small molecules on Ru, Rh, Ir and NiAl, derived from measurements (three are those of functionals that match molecular beams, one of them RPBE), the mean absolute error was 0.41 eV (46% of the mean size) in rev-vdW-DF2, 0.50 (55%) in r²SCAN+rVV10, 0.35 (39%) in optB88-vdW and 0.16 (18%) in RPBE. On average rev-vdW-DF2 put the 7 from the gas 0.56 eV (77%) too low, the 5 splittings on the surface 0.29 eV (31%) too low and the 3 recombinations 0.28 eV (22%) too high. In rev-vdW-DF2, 29 differences between them of over 0.2 eV (0.87 on average) were 58% off, and 86% had the right sign. So rev-vdW-DF2 missed our pass mark (0.2 eV and 25%, with differences under 50% off and 85% right in sign). RPBE met it. Trends between faces are barely tested. No measured case had a halogen, a precursor or a large ligand, or was on Mo or a silicide.", "In all 26 whole reactions that were checked against tabulated enthalpies (of metal halides, carbonyls and RuO₄), all four methods put the way from the gaseous precursor to the film too far uphill, by a mean 1.6 to 1.9 eV a molecule (47% to 57% of the mean size). Their spread doesn't show this error, and how it's shared among the steps is unknown.", "A random 162 steps were searched again on PET-MAD alone, about three times as hard and from another seed. In rev-vdW-DF2 its top was over 0.1 eV lower (about 14% of a typical barrier) in 24, and that much higher in 11. Only 10 of the lower ones were converged saddles that lead to the products, and those were at most 0.5 eV lower.", "As a test of the program alone, VASP made r²SCAN+rVV10 single points on the same structures for 1099 steps of smaller fragments without spin. Its barriers differed from our DFT code's by a mean 0.004 eV (0.6% of their mean size), and by at most 0.03."], "outcome": "The top is a saddle that was converged on DFT's forces, with a negative curvature along its mode. DFT relaxations from its two sides gave the structures before and after it. Those could stop at 0.05 eV/Å, so either may be a shelf and no true minimum.", "top_above_the_reactants_eV": {"rev-vdW-DF2": 0.06, "r²SCAN+rVV10": 0.06, "optB88-vdW": 0.07, "RPBE": 0.06, "range": "0.01 eV, of values near zero (0.01 eV without RPBE)"}, "reaction_energy_eV": {"rev-vdW-DF2": -0.47, "r²SCAN+rVV10": -0.59, "optB88-vdW": -0.36, "RPBE": -0.58, "range": "0.23 eV, 46% of their mean size (0.23 eV without RPBE)", "signs": "agree"}, "rates": {"about": "By transition-state theory, at kT/h over the highest in free energy of the top and the two sides, with no tunnelling, diffusion or count of equivalent paths. Where two fragments meet, a constant is per site, and is to be multiplied by both coverages. The adsorbate's atoms vibrate harmonically on a rigid slab, with imaginary modes and those under 50 cm⁻¹ raised to that, which understates the entropy of what is loosely bound.", "°C": [200, 300, 400], "forward": {"rev-vdW-DF2_zero_point_change_to_the_top_eV": -0.05, "rev-vdW-DF2_prefactor_over_the_top_at_300_°C_per_s": "8.4e+12", "log10_rate_constant_per_s": {"rev-vdW-DF2": [12.8, 12.8, 12.9], "r²SCAN+rVV10": [12.7, 12.8, 12.8], "optB88-vdW": [12.6, 12.7, 12.8], "RPBE": [12.7, 12.8, 12.8], "range": [0.2, 0.1, 0.1], "range_without_RPBE": [0.2, 0.1, 0.1]}}, "backward": {"rev-vdW-DF2_zero_point_change_to_the_top_eV": 0.01, "rev-vdW-DF2_prefactor_over_the_top_at_300_°C_per_s": "2.4e+12", "log10_rate_constant_per_s": {"rev-vdW-DF2": [6.7, 7.7, 8.4], "r²SCAN+rVV10": [5.3, 6.5, 7.4], "optB88-vdW": [7.7, 8.6, 9.1], "RPBE": [5.4, 6.7, 7.5], "range": [2.4, 2.1, 1.7], "range_without_RPBE": [2.4, 2.1, 1.7]}}}, "in_rev-vdW-DF2": {"apart": {"AlH3Cl*": "Al to 2 Al and 2 Rh; Cl to 1 Al; H to 1 Rh (×2)", "AlH2Cl*": "Al to 2 Al and 2 Rh; H to 1 Rh (×2)", "H*": "H to 1 Al and 2 Rh"}, "along_the_path": {"before": {"eV_against_the_top_on_the_structures_mesh": -0.06, "parting_Al1–H4_Å": 1.98, "bonded": "Al to 2 Al and 2 Rh; Cl to 1 Al; H to 1 Rh (×2)"}, "top": {"eV_against_the_top_on_the_structures_mesh": 0.0, "parting_Al1–H4_Å": 2.58, "bonded": "Al to 2 Al and 2 Rh; Cl to 1 Al; H to 1 Rh (×2)"}, "after": {"eV_against_the_top_on_the_structures_mesh": -0.04, "parting_Al1–H4_Å": 3.07, "bonded": "Al to 2 Al and 2 Rh; Cl to 1 Al; H to 1 Rh; H to 2 Rh"}}, "at_the_top": {"bonds_to_the_slab_Å": {"Al1–Rh(s)": [2.52, 2.57], "Al1–Al(s)": [2.88, 3.03], "Cl2–Al(s)": [2.5], "H3–Rh(s)": [1.65], "H4–Rh(s)": [1.67]}, "own_bonds_Å": {"Al1–Cl2": 2.27, "Al1–H3": 1.97, "Al1–H5": 1.58}, "bader_charge_e": -0.02, "bader_charges_e": {"Al1": 2.08, "Cl2": -0.84, "H3": -0.32, "H4": -0.25, "H5": -0.69}, "work_function_eV": {"clean": 5.05, "with_it": 5.25}, "d_band_centre_of_the_bonded_atoms_when_clean_eV": -1.61, "largest_move_of_a_slab_atom_Å": 0.15, "wavenumbers_cm-1": "328i 82 91 144 164 279 308 352 362 478 550 719 1619 1722 1893", "structure_Å": "Al1 0.00 0.00 2.00; Cl2 1.80 -1.26 2.58; H3 -1.13 -1.56 1.58; H4 1.73 1.75 1.20; H5 -0.65 0.59 3.31; Al(s) -1.86 1.24 -0.05; Al(s) 1.71 -1.29 0.08; Rh(s) 0.76 1.24 -0.06; Rh(s) -0.96 -1.24 -0.04"}}, "run_times": ["a search for a fragment's poses with the learned potential PET-MAD (69 atoms): 281 s on 16 vCPUs (Intel Xeon).", "a search for a step's saddles with the learned potential PET-MAD (69 atoms): 219 s on 16 vCPUs (AMD EPYC).", "rev-vdW-DF2 search for a saddle and its ends in our DFT code, with the learned potential PET-MAD choosing the steps, 2 runs (69 atoms): 127 to 322 s each on 16 vCPUs (AMD EPYC, Intel Xeon).", "rev-vdW-DF2 relaxation of a slab in our DFT code (64 atoms): 21 s on 16 vCPUs (AMD EPYC).", "rev-vdW-DF2 single point on a slab in our DFT code, with a search for lower electronic states, 3 runs (64 to 69 atoms): 12 to 372 s each on 16 vCPUs (AMD EPYC, Intel Xeon).", "r²SCAN+rVV10 single point on a slab in our DFT code, with a search for lower electronic states, 2 runs (64 to 69 atoms): 55 to 85 s each on 16 vCPUs (AMD EPYC).", "optB88-vdW single point on a slab in our DFT code, with a search for lower electronic states, 2 runs (64 to 69 atoms): 19 to 27 s each on 16 vCPUs (AMD EPYC).", "RPBE single point on a slab in our DFT code, with a search for lower electronic states, 2 runs (64 to 69 atoms): 16 to 20 s each on 16 vCPUs (AMD EPYC).", "searches for saddles and their ends with a learned potential, and not DFT (69 atoms): 11 s on one shared H100.", "rev-vdW-DF2 force constants of an adsorbate by finite differences in our DFT code (69 atoms): 540 s on 16 vCPUs (AMD EPYC)."]}